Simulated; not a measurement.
{"formula": "VCr", "space_group": "Imma", "property": "orbital make-up of the electronic states", "method": {"name": "r²SCAN, with Löwdin's projections of the states", "program": "our DFT code", "known_error": "In our tests on 61 crystals, our DFT code and VASP agreed within 0.05 eV on a centre and 1 point on a share nine times in ten, but another choice of orbitals often changes a share by 10 to 60% of itself, and typically moves a centre by 0.1 eV, or by 0.3 for an early metal's d and 0.7 for a metal's p."}, "notes": ["Our DFT code projects the states on free atoms' orbitals, made orthogonal by Löwdin's method, and our own script averages over energy, so counts and shares are approximate.", "A shell's centre is the mean energy of the middle 80% of its filled states, over all its element's atoms, and its marks are the means around their 10% and 90% points. Its count includes its share of the bonds, so a formally empty shell has one too.", "Energies are from the Fermi level, and states are counted down to −17 eV. A shell may have gaps between its marks, so its centre is a mean and needn't be a level. Weight in a distant band can pull a mark far out, and the centre too.", "Densities of states are of both spins, and are converged to about 5%, except beside narrow peaks and in dips. Those at the Fermi level are averaged over about 0.1 eV, so beside a steep edge they take in its tail.", "The rest of the states lies in shells that aren't named, such as most elements' outer s, or in no orbital, as between the atoms. Most metals' empty p shells aren't projected on, so their neighbours' counts and shares take in part of that weight.", "The remaining notes are on the crystal's structure and ground state.", "r²SCAN puts the magnetic metals Cr, Fe and Co too low in energy beside many of their compounds, so one that has been made can seem unstable, most of all where that element is among its competing phases.", "r²SCAN can give a metal moments that are too large, or that the real one lacks, and can choose the wrong order."], "values": {"filled_shells": {"V 3d": {"electrons_per_atom": 3.9, "centre_eV": -1.59, "lower_mark_eV": -3.2, "upper_mark_eV": -0.3}, "Cr 3d": {"electrons_per_atom": 5.2, "centre_eV": -1.71, "lower_mark_eV": -3.2, "upper_mark_eV": -0.5}}, "states_at_the_fermi_level_per_eV_per_atom": 0.91, "mean_states_per_eV_per_atom_in_ranges_from_the_fermi_level": {"−1.5 to 0 eV": 1.6, "−0.3 to 0 eV": 1.14, "0 to 0.3 eV": 0.7, "0 to 1.5 eV": 0.51}, "shares_at_the_fermi_level_percent": {"V 3d": 55, "Cr 3d": 30, "the rest": 15}, "states_at_the_fermi_level_per_eV_per_atom_of_its_element": {"V 3d": 1.0, "Cr 3d": 0.54}}, "structure": {"cell": {"a": 2.938, "b": 4.082, "c": 8.397}, "sites": [["V", "4e", 0, 0.25, 0.1196], ["Cr", "4e", 0, 0.25, 0.629]], "relaxed_in": "r²SCAN", "starting_structure": "a calculated one from the Open Quantum Materials Database"}, "ground_state": {"method": "r²SCAN", "program": "our DFT code", "energy_above_hull_meV_per_atom": 36, "magnetic_order": "antiferromagnetic"}, "notes_on_the_results": {"notes": ["Within 1.5 eV of the Fermi level the density of states, per eV and atom and averaged over about 0.1 eV, is highest (2.00) at −0.85 eV. It stays above half of that from −2.12 to −0.08 eV, which reaches beyond those 1.5 eV. Within 1.5 eV of the Fermi level it is lowest (0.23) at +1.05 eV.", "The remaining notes are on the crystal's structure and ground state.", "Another structure of this formula, one built by analogy with a form of VMn, in space group Pm-3m, lies 6 meV per atom below the crystal."]}, "run_times": {"this_property": ["Our DFT code, r²SCAN single point with density of states (8 atoms, 540 k-points, 2,816-point k-mesh for the density of states, spin-polarised): 27 s on 16 vCPUs (AMD EPYC)."]}}